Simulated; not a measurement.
{"formula": "SrNi2Sn2O7", "space_group": "I4/mmm", "property": "orbital make-up of the electronic states", "method": {"name": "r²SCAN+U (U = 2.4 eV on Ni), with Löwdin's projections of the states", "program": "our DFT code", "known_error": "In our tests on eleven compounds of Cr to Ni, VASP's U, which acts on other orbitals than our DFT code's, gave the d states 1 to 9 points more of the valence edge, in one made the lowest empty state another band's, and moved the d states' centre up by up to 0.4 eV and the anion's p down by up to 0.6 in the five where those were compared, while another choice of orbitals often changes a share by 10 to 60% of itself."}, "notes": ["Our DFT code projects the states on free atoms' orbitals, made orthogonal by Löwdin's method, and our own script averages over energy, so counts and shares are approximate.", "A shell's centre is the mean energy of the middle 80% of its filled states, over all its element's atoms, and its marks are the means around their 10% and 90% points. Its count includes its share of the bonds, so a formally empty shell has one too.", "What a shell has below the lowest energy that is counted, as in the 2s bands of N, O and F, is left out, so its count can be short.", "Energies are from the valence-band top, and states are counted down to −12 eV, or −17 for Sn 5s. A shell may have gaps between its marks, so its centre is a mean and needn't be a level. Weight in a distant band can pull a mark far out, and the centre too.", "The U lowers the filled states of the shell that it acts on and raises the empty ones, so these figures depend on its size.", "The shares of the highest filled and the lowest empty state are means over any states that are degenerate with them. Those within 0.3 eV can differ, since a flatter band nearby can outweigh that state.", "The rest of the states lies in shells that aren't named, such as most elements' outer s, or in no orbital, as between the atoms. At the lowest empty state it is so large that the named shells are a poor description. Most metals' empty p shells aren't projected on, so their neighbours' counts and shares take in part of that weight.", "The empty d shell of Sr is projected on for the shares, and not for the counts.", "The d shell of Sr is wide enough to take in part of the neighbours' states, so its weight in the filled states can be too high.", "These states are calculated without spin–orbit coupling, which would split Sn 5p.", "The remaining notes are on the crystal's structure and ground state.", "In our tests on oxides of divalent Mn or Ni, the gap in r²SCAN with a U was mostly too narrow, by up to 1.8 eV.", "r²SCAN+U can choose the wrong magnetic order, or give one to a crystal that really has none."], "structure": {"cell": {"a": 4.121, "c": 16.826}, "sites": [["Sr", "2a", 0, 0, 0], ["Ni", "4d", 0, 0.5, 0.25], ["Sn", "4e", 0, 0, 0.3818], ["O", "2b", 0, 0, 0.5], ["O", "4e", 0, 0, 0.2603], ["O", "8g", 0, 0.5, 0.1208]], "relaxed_in": "r²SCAN+U (U = 2.4 eV on Ni)", "starting_structure": "a calculated one from the Alexandria database"}, "values": {"filled_shells": {"Ni 3d": {"electrons_per_atom": 8.2, "centre_eV": -2.59, "lower_mark_eV": -5.2, "upper_mark_eV": -0.8}, "Sn 5s": {"electrons_per_atom": 0.6, "centre_eV": -6.94, "lower_mark_eV": -8.6, "upper_mark_eV": -3.8}, "Sn 5p": {"electrons_per_atom": 0.9, "centre_eV": -4.39, "lower_mark_eV": -6.3, "upper_mark_eV": -2.1}, "O 2p": {"electrons_per_atom": 5.2, "centre_eV": -2.57, "lower_mark_eV": -5.7, "upper_mark_eV": -0.6}}, "shares_within_0.3_eV_of_the_valence_band_top_percent": {"O 2p": 79, "Ni 3d": 18, "Sr 4d": 1, "the rest": 1}, "shares_within_0.3_eV_of_the_conduction_band_bottom_percent": {"Sn 5s": 45, "O 2p": 14, "Sn 5p": 1, "the rest": 39}, "shares_of_the_highest_filled_state_percent": {"O 2p": 95, "Ni 3d": 4, "the rest": 1}, "shares_of_the_lowest_empty_state_percent": {"Sn 5s": 45, "O 2p": 11, "the rest": 44}}, "ground_state": {"method": "r²SCAN+U", "program": "our DFT code", "energy_above_hull_meV_per_atom": 73, "magnetic_order": "antiferromagnetic"}, "run_times": {"this_property": ["Our DFT code, r²SCAN+U single point with density of states, 2 runs (24 atoms, 5×5×5 k-mesh, 10×10×10 k-mesh for the density of states, spin-polarised): 1.9 to 2.2 min each on 16 vCPUs (AMD EPYC).", "Of these, the runs added for the analysis of the shells (methods run: r²SCAN+U) used 31 vCPU-minutes.", "Of these, the runs added for the analysis of the band edges (methods run: r²SCAN+U) used 36 vCPU-minutes.", "A calculation may also rest on runs that weren't added for it."]}}